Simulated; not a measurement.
{"formula": "C16H15ClN2OS", "space_group": "P-1", "property": "electric field gradients and quadrupole couplings", "method": {"name": "r²SCAN+rVV10", "program": "dft", "known_error": "In our tests on 74 crystals, 83 quadrupole couplings of various elements lay typically 10% from the measured ones, and within 25% four times in five, though small ones can be far off."}, "notes": ["The gradients are for atoms at rest. Vzz is the tensor's principal value of largest size. A coupling is the size of eQVzz/h, for the isotope's tabulated quadrupole moment Q (Stone, IAEA, INDC(NDS)-0833, 2021). A site's number counts its element's sites in the structure's order.", "Our tests had no ²H, and no ¹⁴N in a molecule. Where water or a CH₃, NH₃ or NH₄ group turns, a measured coupling is an average, and can be far smaller.", "The remaining notes are on the crystal's structure and ground state.", "In a crystal of molecules, the gap in r²SCAN+rVV10 was typically 35 to 45% narrower than by G₀W₀ in our tests."], "caution": "Some of these results are doubtful; see the notes after them.", "structure": {"cell": {"a": 8.015, "b": 8.974, "c": 10.453, "alpha": 93.72, "beta": 93.21, "gamma": 100.23}, "sites": [["C", "2i", 0.0118, 0.3002, 0.0123], ["C", "2i", 0.0499, 0.0658, 0.8309], ["C", "2i", 0.0719, 0.9414, 0.7347], ["C", "2i", 0.1104, 0.9156, 0.1315], ["C", "2i", 0.1191, 0.4052, 0.6635], ["C", "2i", 0.1245, 0.3765, 0.5316], ["C", "2i", 0.1305, 0.8001, 0.0414], ["C", "2i", 0.172, 0.2849, 0.9751], ["C", "2i", 0.1929, 0.1695, 0.8849], ["C", "2i", 0.2272, 0.528, 0.7282], ["C", "2i", 0.2397, 0.4726, 0.4661], ["C", "2i", 0.3299, 0.0205, 0.3006], ["C", "2i", 0.3408, 0.6249, 0.6611], ["C", "2i", 0.3489, 0.5959, 0.5289], ["C", "2i", 0.3668, 0.1569, 0.8444], ["C", "2i", 0.4568, 0.7523, 0.7352], ["H", "2i", -0.0014, 0.3904, 0.0828], ["H", "2i", 0.0425, 0.145, 0.281], ["H", "2i", 0.0281, 0.331, 0.7142], ["H", "2i", 0.0393, 0.2813, 0.4807], ["H", "2i", 0.1033, 0.9863, 0.6423], ["H", "2i", 0.1758, 0.8862, 0.7673], ["H", "2i", 0.2263, 0.5501, 0.8311], ["H", "2i", 0.2569, 0.79, 0.0141], ["H", "2i", 0.2837, 0.3637, 0.0162], ["H", "2i", 0.3216, 0.0953, 0.1243], ["H", "2i", 0.3704, 0.151, 0.7397], ["H", "2i", 0.4058, 0.0533, 0.876], ["H", "2i", 0.4397, 0.665, 0.4745], ["H", "2i", 0.461, 0.2535, 0.8851], ["H", "2i", 0.4764, 0.8751, 0.5741], ["O", "2i", 0.4857, 0.7545, 0.8522], ["N", "2i", 0.2596, 0.0189, 0.1818], ["N", "2i", 0.4691, 0.1334, 0.3365], ["S", "2i", 0.2586, 0.8986, 0.4084], ["Cl", "2i", 0.248, 0.4396, 0.3014]], "relaxed_in": "r²SCAN+rVV10", "starting_structure": "a measured one from the Crystallography Open Database"}, "values": {"sites": {"C1": {"Vzz_1e21_V_per_m2": 2.86, "asymmetry": 0.12}, "C2": {"Vzz_1e21_V_per_m2": 2.58, "asymmetry": 0.25}, "C3": {"Vzz_1e21_V_per_m2": 0.79, "asymmetry": 0.59}, "C4": {"Vzz_1e21_V_per_m2": -2.8, "asymmetry": 0.55}, "C5": {"Vzz_1e21_V_per_m2": 3.35, "asymmetry": 0.14}, "C6": {"Vzz_1e21_V_per_m2": 2.97, "asymmetry": 0.25}, "C7": {"Vzz_1e21_V_per_m2": 2.62, "asymmetry": 0.24}, "C8": {"Vzz_1e21_V_per_m2": 2.69, "asymmetry": 0.21}, "C9": {"Vzz_1e21_V_per_m2": 2.69, "asymmetry": 0.32}, "C10": {"Vzz_1e21_V_per_m2": 3.18, "asymmetry": 0.14}, "C11": {"Vzz_1e21_V_per_m2": -3.49, "asymmetry": 0.68}, "C12": {"Vzz_1e21_V_per_m2": 2.41, "asymmetry": 0.92}, "C13": {"Vzz_1e21_V_per_m2": 2.04, "asymmetry": 0.73}, "C14": {"Vzz_1e21_V_per_m2": 2.63, "asymmetry": 0.12}, "C15": {"Vzz_1e21_V_per_m2": 0.63, "asymmetry": 0.94}, "C16": {"Vzz_1e21_V_per_m2": 3.41, "asymmetry": 0.73}, "H1": {"Vzz_1e21_V_per_m2": 2.9, "asymmetry": 0.07, "isotope": "2H", "quadrupole_coupling_size_MHz": 0.201, "highest_NQR_line_MHz": 0.154}, "H2": {"Vzz_1e21_V_per_m2": 2.82, "asymmetry": 0.04, "isotope": "2H", "quadrupole_coupling_size_MHz": 0.195, "highest_NQR_line_MHz": 0.149}, "H3": {"Vzz_1e21_V_per_m2": 2.81, "asymmetry": 0.05, "isotope": "2H", "quadrupole_coupling_size_MHz": 0.194, "highest_NQR_line_MHz": 0.148}, "H4": {"Vzz_1e21_V_per_m2": 2.87, "asymmetry": 0.06, "isotope": "2H", "quadrupole_coupling_size_MHz": 0.198, "highest_NQR_line_MHz": 0.151}, "H5": {"Vzz_1e21_V_per_m2": 2.71, "asymmetry": 0.03, "isotope": "2H", "quadrupole_coupling_size_MHz": 0.187, "highest_NQR_line_MHz": 0.142}, "H6": {"Vzz_1e21_V_per_m2": 2.83, "asymmetry": 0.04, "isotope": "2H", "quadrupole_coupling_size_MHz": 0.195, "highest_NQR_line_MHz": 0.148}, "H7": {"Vzz_1e21_V_per_m2": 2.9, "asymmetry": 0.04, "isotope": "2H", "quadrupole_coupling_size_MHz": 0.2, "highest_NQR_line_MHz": 0.152}, "H8": {"Vzz_1e21_V_per_m2": 2.83, "asymmetry": 0.07, "isotope": "2H", "quadrupole_coupling_size_MHz": 0.195, "highest_NQR_line_MHz": 0.15}, "H9": {"Vzz_1e21_V_per_m2": 2.85, "asymmetry": 0.07, "isotope": "2H", "quadrupole_coupling_size_MHz": 0.197, "highest_NQR_line_MHz": 0.151}, "H10": {"Vzz_1e21_V_per_m2": 3.09, "asymmetry": 0.18, "isotope": "2H", "quadrupole_coupling_size_MHz": 0.214, "highest_NQR_line_MHz": 0.17}, "H11": {"Vzz_1e21_V_per_m2": 2.76, "asymmetry": 0.03, "isotope": "2H", "quadrupole_coupling_size_MHz": 0.191, "highest_NQR_line_MHz": 0.145}, "H12": {"Vzz_1e21_V_per_m2": 2.75, "asymmetry": 0.03, "isotope": "2H", "quadrupole_coupling_size_MHz": 0.19, "highest_NQR_line_MHz": 0.144}, "H13": {"Vzz_1e21_V_per_m2": 2.87, "asymmetry": 0.09, "isotope": "2H", "quadrupole_coupling_size_MHz": 0.198, "highest_NQR_line_MHz": 0.153}, "H14": {"Vzz_1e21_V_per_m2": 2.82, "asymmetry": 0.04, "isotope": "2H", "quadrupole_coupling_size_MHz": 0.195, "highest_NQR_line_MHz": 0.148}, "H15": {"Vzz_1e21_V_per_m2": 3.05, "asymmetry": 0.2, "isotope": "2H", "quadrupole_coupling_size_MHz": 0.211, "highest_NQR_line_MHz": 0.169}, "O": {"Vzz_1e21_V_per_m2": -15.1, "asymmetry": 0.16, "isotope": "17O", "quadrupole_coupling_size_MHz": 9.35, "highest_NQR_line_MHz": 2.79}, "N1": {"Vzz_1e21_V_per_m2": -7.23, "asymmetry": 0.41, "isotope": "14N", "quadrupole_coupling_size_MHz": 3.58, "highest_NQR_line_MHz": 3.05}, "N2": {"Vzz_1e21_V_per_m2": -6.84, "asymmetry": 0.45, "isotope": "14N", "quadrupole_coupling_size_MHz": 3.38, "highest_NQR_line_MHz": 2.92}, "S": {"Vzz_1e21_V_per_m2": 20.1, "asymmetry": 0.8, "isotope": "33S", "quadrupole_coupling_size_MHz": 33.7, "highest_NQR_line_MHz": 18.6}, "Cl": {"Vzz_1e21_V_per_m2": 35.1, "asymmetry": 0.12, "Vzz_axis": "towards a neighbouring C", "isotope": "35Cl", "quadrupole_coupling_size_MHz": 69.2, "highest_NQR_line_MHz": 34.7}}}, "ground_state": {"method": "r²SCAN+rVV10", "program": "dft", "energy_above_hull_meV_per_atom": 199, "magnetic_order": "none"}, "notes_on_the_results": {"notes": ["By Löwdin's projections, Cl's p orbital along the axis of Vzz holds 1.27 electrons, and the two across it 1.93 each on average. These counts move charge from anions to cations, so they compare only between sites with like neighbours, and to about 0.03 electron. In our tests such counts followed large changes of a gradient, but not always those of about 10%.", "Where the asymmetry is near 1, Vzz's sign and axis say little.", "The remaining notes are on the crystal's structure and ground state.", "Its volume ends 6% smaller than in the measured structure from which it began. The calculation leaves out thermal and zero-point expansion."]}, "run_times": {"this_property": ["r²SCAN+rVV10 single point with electric field gradients (72 atoms, 60 k-points): 56 s on 16 vCPUs (Intel Xeon).", "r²SCAN+rVV10 single point (72 atoms, 60 k-points): 1.7 min on 16 vCPUs (Intel Xeon).", "Together these used 42 vCPU-minutes."]}}